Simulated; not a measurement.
{"formula": "NaLaTi2O6", "space_group": "R3", "property": "refractive index and optical absorption", "method": {"name": "r²SCAN by independent particles, moved to HSE06's gap, without excitons, local fields, phonons or spin–orbit coupling", "program": "dft", "known_error": "In our tests on 54 crystals with direct gaps over 1.2 eV, it missed the refractive index measured below the gap by 3% on average, while Abbe numbers were about a quarter too high, and absorption near the edge was often only half the measured."}, "notes": ["r²SCAN misplaces the f levels of La, so the transitions from or to them are unreliable.", "The onsets share the error of HSE06's gap. In our tests on 25 oxides of early transition metals to which it gave 2 to 4 eV, HSE06 missed the measured gap, mostly an edge of absorption, by 0.4 eV on average, and was usually too wide.", "Coordinates of k are in the reciprocal axes of the conventional cell.", "The remaining notes are on the crystal's structure and ground state.", "The gap in r²SCAN is typically 20 to 30% too narrow, by our tests."], "values": {"refractive_index_at_long_wavelengths": 2.24, "electronic_permittivity": 5.02, "refractive_index_at_589_nm": 2.32, "refractive_index_at_589_nm_by_polarisation": {"across c": 2.34, "along c": 2.29}, "birefringence_at_long_wavelengths": 0.045, "birefringence_at_589_nm": 0.049, "abbe_number": 20, "onset_of_direct_absorption_at_1_per_μm_eV": 3.97, "onset_above_band_gap_eV": 0.16, "onset_of_direct_absorption_at_10_per_μm_eV": 4.31, "direct_absorption_at_589_nm_per_μm": 0, "efficiency_of_an_ideal_solar_cell_0.5_μm_thick_by_direct_absorption_percent": 0.0}, "structure": {"cell": {"a": 5.469, "c": 13.383}, "sites": [["Na", "3a", 0, 0, 0], ["La", "3a", 0, 0, 0.4973], ["Ti", "3a", 0, 0, 0.2474], ["Ti", "3a", 0, 0, 0.7461], ["O", "9b", 0.1118, 0.7779, 0.8221], ["O", "9b", 0.1138, 0.3342, 0.3221]], "relaxed_in": "r²SCAN", "starting_structure": "a calculated one, made by putting other elements into a structure from the Materials Project or the Crystallography Open Database and relaxing it with the learned potential PET-OMat"}, "ground_state": {"method": "r²SCAN", "program": "dft", "energy_above_hull_meV_per_atom": 23, "magnetic_order": "none"}, "notes_on_the_results": {"notes": ["Every transition is moved up by 1.14 eV, which makes the least direct gap 3.92 eV, as in HSE06. The band gap in HSE06 is 3.81 eV, and without phonons nothing is absorbed between the two.", "The transition across r²SCAN's least direct gap, at the zone-boundary point k = (0, 0.5, 1), is forbidden or nearly so: its Kane energy 2|p|²/m is under 0.01 eV. The first transition at that point whose mean Kane energy is 1 eV or more lies 0.59 eV higher.", "The polarisations' onsets lie close together: their spread, from where one reaches 1 per μm to where all do, is 0.01 eV.", "Up to 11 eV, the mean ε₂, smoothed by 0.1 eV, has peaks of 9.1 at 5.9 eV and 5.7 at 9.6 eV.", "The remaining notes are on the crystal's structure and ground state.", "The crystal lies 23 meV per atom above another structure of this formula, one from our own calculations in space group Pmc2_1."]}, "run_times": {"this_property": ["HSE06 single point with band energies (10 atoms, 98 k-points, bands at 2 k-points): 23 s on 16 vCPUs (Intel Xeon).", "r²SCAN single point with independent-particle optics (10 atoms, 5×5×5 k-mesh, 90 bands, k·p interpolation between the k-points): 47 s on 4 vCPUs (Intel Xeon).", "r²SCAN single point with independent-particle optics (10 atoms, 5×5×5 k-mesh, 1 k-point for the optics, 38 empty bands): 26 s on 4 vCPUs (Intel Xeon).", "Together these used 11 vCPU-minutes."]}}